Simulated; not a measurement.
{"formula": "Sn6SiO8", "space_group": "F-43m", "property": "Mössbauer parameters", "of": {"nucleus": "119Sn"}, "method": {"name": "r²SCAN", "program": "dft", "known_error": "In our tests its isomer shifts missed 27 measured ones by 0.12 mm/s on average, and its splittings were typically a quarter off, and too large for tin(II)."}, "notes": ["The parameters are for atoms at rest. The splitting has the sign of eQVzz, for the excited nucleus's tabulated quadrupole moment Q of −132 mb (Stone, IAEA, INDC(NDS)-0833, 2021).", "The isomer shift is against CaSnO₃ or SnO₂, from the density at the nucleus by a straight line that is fitted to measured shifts. How well it ranks similar crystals hasn't been tested.", "Spin–orbit coupling is left out, which can move the gradients at and beside Sn. In our tests it moved some heavy elements' by next to nothing, and Bi's in Bi₂Se₃ by over half.", "The remaining notes are on the crystal's structure and ground state.", "The gap in r²SCAN is typically 20 to 30% too narrow, by our tests."], "caution": "The crystal's structure or ground state is in some doubt; see the notes after the results.", "structure": {"cell": {"a": 10.359}, "sites": [["Sn", "24f", 0.241, 0, 0], ["Si", "4c", 0.25, 0.25, 0.25], ["O", "16e", 0.158, 0.158, 0.158], ["O", "16e", 0.8965, 0.8965, 0.8965]], "relaxed_in": "r²SCAN", "starting_structure": "a calculated one from the Open Quantum Materials Database"}, "values": {"sites": {"Sn": {"isomer_shift_mm_per_s": 2.96, "quadrupole_splitting_mm_per_s": 2.75, "Vzz_1e21_V_per_m2": -30.5, "asymmetry": 0.75, "Vzz_axis": "along ⟨100⟩"}}}, "ground_state": {"method": "r²SCAN", "program": "dft", "energy_above_hull_meV_per_atom": 54, "magnetic_order": "none"}, "notes_on_the_results": {"notes": ["By Löwdin's projections, Sn's valence shell holds 1.63 s and 1.48 p electrons, of which the p orbital along the axis of Vzz holds 0.71 electrons, and the two across it 0.39 each on average. These counts move charge from anions to cations, so they compare only between sites with like neighbours, and to about 0.03 electron. They can explain a change of tens of percent in a gradient, but no smaller one. In a few test crystals an s electron was worth about +3.6 mm/s of shift, and a p electron −0.4.", "The remaining notes are on the crystal's structure and ground state.", "Another structure of this formula, a measured one (COD 9010609) in space group P6_3mc, lies 9 meV per atom below the crystal."]}, "run_times": {"this_property": ["r²SCAN single point with electric field gradients (15 atoms, 5×5×5 k-mesh): 7 s on 4 vCPUs (AMD EPYC).", "r²SCAN single point (15 atoms, 5×5×5 k-mesh): 7 s on 4 vCPUs (AMD EPYC).", "Together these used 56 vCPU-seconds."]}}